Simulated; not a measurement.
{"formula": "Na2ZnMnO4", "space_group": "P2/m", "property": "relaxed structure and formation energy", "method": {"name": "r²SCAN+U (U = 1.7 eV on Mn)", "program": "dft", "known_error": "On oxides and halides with a U in our tests, it missed measured formation enthalpies by 0.03 eV per atom and volumes by 1% on average. Its competing phases and elements may have used any of our builds. Put on one zero, their energies agreed within 0.13 meV per atom in nine of ten, but about one magnetic run in fifty ended in another state."}, "notes": ["A learned potential took the relaxation's first steps, and DFT finished it. No distortion of lower symmetry was looked for, except any that an order of spins or orbitals brings, so the crystal may be unstable against one.", "The hull is built from a list of measured and predicted phases of these elements, in the same method. Most of those were relaxed by a learned potential and then loosely by DFT, which in a few left the potential's cell as it was.", "The energies of the metals with a U, and of O₂, F₂ and Cl₂, each have a shift that is fitted to measured formation enthalpies.", "A label such as Na1 counts that element's sites, in the structure's order.", "The formation energy is relative to bcc Na, hcp Zn, Mn's fitted energy and O₂'s fitted energy.", "Our list of phases has no other structure of this formula, so none was compared.", "Its gap is called direct or indirect in the zone of the magnetic cell, which is twice as large as the crystal's primitive cell and folds its bands.", "In our tests on oxides, the gap in r²SCAN with a U missed measured ones by 0.5 eV on average, and was about as often too wide as too narrow.", "r²SCAN+U can choose the wrong magnetic order, or give one to a crystal that really has none."], "values": {"formation_energy_eV_per_atom": -1.855, "energy_above_hull_meV_per_atom": 26, "band_gap_eV": 0.94, "gap_is_direct": false, "least_direct_gap_eV": 1.48, "density_g_per_cm3": 4.65, "volume_Å3_per_atom": 10.28, "magnetic_order": "antiferromagnetic", "kind_of_order_is_decided_in_this_method": true, "net_moment_μB_per_formula_unit": 0.0, "dimensions_of_bonding": 3, "is_polar": false, "nearest_neighbours_Å": {"Mn–O": 1.92, "Zn–O": 2.07, "Na–O": 2.27}, "neighbours": {"Na1": "6 O (4 at 2.38 and 2 at 2.50 Å) [NaO₆ octahedron, angles 77 to 103°]", "Na2": "6 O (2 at 2.27 and 4 at 2.30 Å) [NaO₆ octahedron, angles 75 to 105°]", "Zn": "6 O (4 at 2.07 and 2 at 2.18 Å) [ZnO₆ octahedron, angles 79 to 101°]", "Mn": "6 O (2 at 1.92 and 4 at 1.96 Å) [MnO₆ octahedron, angles 82 to 98°]", "O1": "1 Mn at 1.92 Å, 2 Zn at 2.07 Å and 3 Na (2 at 2.30 and 1 at 2.50 Å)", "O2": "2 Mn at 1.96 Å (98° apart), 1 Zn at 2.18 Å and 3 Na (1 at 2.27 and 2 at 2.38 Å)"}, "shortest_distances_of_other_pairs_Å": {"Na–Na": 2.96, "Zn–Zn": 2.96, "Mn–Mn": 2.96, "Zn–Mn": 3.03, "Na–Zn": 3.15, "Na–Mn": 3.15}, "lowest_mixture_of_other_formulas": [{"formula": "Na2MnO3", "space_group": "C2/m", "share_of_atoms": 0.75, "formation_energy_eV_per_atom": -1.938, "structure_is_from": "the Materials Project"}, {"formula": "ZnO", "space_group": "P6_3mc", "share_of_atoms": 0.25, "formation_energy_eV_per_atom": -1.71, "structure_is_from": "the Materials Project"}], "energy_above_that_mixture_meV_per_atom": 26}, "structure": {"cell": {"a": 5.282, "b": 2.959, "c": 5.562, "beta": 108.98}, "sites": [["Na", "1a", 0, 0, 0], ["Na", "1e", 0.5, 0.5, 0], ["Zn", "1f", 0, 0.5, 0.5], ["Mn", "1g", 0.5, 0, 0.5], ["O", "2m", 0.2593, 0, 0.6949], ["O", "2n", 0.2923, 0.5, 0.2989]], "relaxed_in": "r²SCAN+U (U = 1.7 eV on Mn)", "before_relaxation": {"source": "a calculated one from the Alexandria database", "space_group": "P2/m", "cell": {"a": 5.383, "b": 3.016, "c": 5.662, "beta": 109.2}, "sites": [["Na", "1a", 0, 0, 0], ["Na", "1e", 0.5, 0.5, 0], ["Zn", "1f", 0, 0.5, 0.5], ["Mn", "1g", 0.5, 0, 0.5], ["O", "2m", 0.2585, 0, 0.6946], ["O", "2n", 0.2923, 0.5, 0.2982]]}}, "notes_on_the_results": {"notes": ["Through its 6 O, Na1 shares edges with 6 Na, 4 Zn and 2 Mn, and corners with 6 Mn. Through its 6 O, Na2 shares edges with 6 Na, 2 Zn and 4 Mn, and corners with 6 Zn. Through its 6 O, Zn shares edges with 6 Na, 2 Zn and 4 Mn, and corners with 6 Na. Through its 6 O, Mn shares edges with 6 Na, 4 Zn and 2 Mn, and corners with 6 Na.", "Occupations of the d shells' natural orbitals, out of 1 for each spin, with U = 1.7 eV on Mn: Mn, majority 1.00 × 2, 0.99, 0.52, 0.48 and minority 0.32, 0.30, 0.13 × 2, 0.09."]}, "run_times": {"relaxation_and_ground_state": ["The learned potential PET-OMat, first guess at the structure, which DFT may not use (8 atoms): 8 s on 4 vCPUs (Intel Xeon).", "r²SCAN+U single point, 15 runs: from 6 s (8 atoms, 140 k-points, spin-polarised, light settings) to 14 s (16 atoms, 75 k-points, spin-polarised, light settings) on 4 vCPUs (Intel Xeon), summing to 2.4 min.", "r²SCAN+U single point, 4 runs (spin-polarised): from 4 s (8 atoms, 480 k-points) to 9 s (16 atoms, 240 k-points) on 16 vCPUs, summing to 25 s.", "r²SCAN+U relaxation (8 atoms, 200 k-points, spin-polarised, 6 steps): 8 s on 16 vCPUs (Intel Xeon).", "r²SCAN+U single point with band energies, 3 runs (16 atoms, 240 k-points, spin-polarised): from 8 s (bands at 46 k-points) to 21 s (bands at 215 k-points) on 16 vCPUs, summing to 41 s.", "Together these used 30 vCPU-minutes."]}}